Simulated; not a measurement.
{"formula": "RhSe2", "space_group": "Pnnm", "property": "Bader charges", "method": {"name": "r²SCAN, with Bader's analysis of the density", "program": "our DFT code", "known_error": "In our tests on over 100 crystals, our DFT code's and VASP's mean charges of an element differed by 0.01 e in the median, and by about 0.3 e at most, in perchlorates, where our DFT code's match a calculation with all the electrons."}, "notes": ["A Bader charge is not an oxidation state: in a salt it's usually smaller, and in an alloy it also counts how the atoms share the space.", "Our own script averages the atoms' charges, and gives any maximum of the density on a bond between two like atoms of a non-metal or metalloid to those atoms.", "Electrons between the atoms, as in an electride, count as an atom's unless the density has a maximum there."], "caution": "The crystal's structure or ground state is in some doubt; see the notes after the results.", "values": {"mean_charges_e": {"Rh": 0.25, "Se": -0.13}, "mean_basin_volumes_Å3": {"Rh": 16.0, "Se": 20.9}}, "structure": {"cell": {"a": 5.047, "b": 6.004, "c": 3.818}, "sites": [["Rh", "2a", 0, 0, 0], ["Se", "4g", 0.2131, 0.3746, 0]], "relaxed_in": "r²SCAN", "starting_structure": "a guess, made by putting other elements into another crystal's structure, and relaxing or resizing it with learned potentials"}, "ground_state": {"method": "r²SCAN", "program": "our DFT code", "energy_above_hull_meV_per_atom": 66, "magnetic_order": "none"}, "notes_on_the_results": {"notes": ["The remaining notes are on the crystal's structure and ground state.", "The crystal lies 66 meV per atom above another structure of this formula, one from the Materials Project in space group Pnma."]}, "run_times": {"this_property": ["Our DFT code, r²SCAN single point with Bader charges (6 atoms, 756 k-points): 37 s on 4 vCPUs (Intel Xeon)."]}}